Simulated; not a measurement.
{"formula": "Rb4Th2(P2Se6)3", "space_group": "P-1", "property": "point defect", "of": {"defect": "Se vacancy", "site": ["Se", "2i", 0.2734, 0.0296, 0.9793]}, "method": {"name": "HSE06 supercell at one k-point, with the atoms held where r²SCAN+rVV10 left them after a search in PBEsol, and corrected for its size", "program": "VASP 6.6.1, with our DFT code for the band gap and the permittivities, and pydefect 0.10.1 for the correction", "known_error": "Seven anion vacancies' levels were 0.5 eV from measured ones on average."}, "notes": ["VASP then ran HSE06 on six of the defect's structures and on the perfect cell, with the atoms held. Those are the states that were stable in r²SCAN or might become so, and the hybrid hasn't tested any other charge. The valence-band top is the perfect cell's highest level, moved by r²SCAN's step from its k-point to the true top, and the gap of 2.3 eV is HSE06's by our DFT code. These values leave out spin–orbit coupling, which hardly changes the ground state's gap.", "The remaining notes are on the crystal's structure and ground state.", "A measured crystal that otherwise matches it is reported with a distortion to a lower symmetry, which the calculated one lacks.", "The gap in r²SCAN+rVV10 is typically 20 to 30% too narrow, by our tests."], "caution": "Some of these results are doubtful; see the notes after them.", "structure": {"cell": {"a": 10.3, "b": 10.546, "c": 16.693, "alpha": 90.4, "beta": 107.74, "gamma": 91.85}, "sites": [["Rb", "2i", 0.0239, 0.2521, 0.0321], ["Rb", "2i", 0.2585, 0.3186, 0.3705], ["Rb", "2i", 0.296, 0.8296, 0.6522], ["Rb", "2i", 0.4541, 0.7394, 0.9597], ["Th", "2i", 0.1948, 0.7755, 0.2784], ["Th", "2i", 0.2266, 0.2813, 0.6705], ["P", "2i", 0.0444, 0.9579, 0.7739], ["P", "2i", 0.0704, 0.5764, 0.4906], ["P", "2i", 0.2154, 0.085, 0.8512], ["P", "2i", 0.2739, 0.5695, 0.1218], ["P", "2i", 0.4599, 0.4948, 0.2152], ["P", "2i", 0.4911, 0.9285, 0.4466], ["Se", "2i", 0.0053, 0.9419, 0.351], ["Se", "2i", 0.0126, 0.2454, 0.4858], ["Se", "2i", 0.0313, 0.5647, 0.3518], ["Se", "2i", 0.0996, 0.7644, 0.7789], ["Se", "2i", 0.1105, 0.2711, 0.8271], ["Se", "2i", 0.1139, 0.0019, 0.1673], ["Se", "2i", 0.1237, 0.5171, 0.1871], ["Se", "2i", 0.2448, 0.4886, 0.0001], ["Se", "2i", 0.2734, 0.0296, 0.9793], ["Se", "2i", 0.2725, 0.5155, 0.5657], ["Se", "2i", 0.2945, 0.1129, 0.5379], ["Se", "2i", 0.2959, 0.7768, 0.1279], ["Se", "2i", 0.3574, 0.4507, 0.8195], ["Se", "2i", 0.3692, 0.7668, 0.4687], ["Se", "2i", 0.3741, 0.0831, 0.7886], ["Se", "2i", 0.3789, 0.0112, 0.3269], ["Se", "2i", 0.4181, 0.2947, 0.2186], ["Se", "2i", 0.468, 0.6175, 0.3277]], "relaxed_in": "r²SCAN+rVV10", "starting_structure": "a measured one from the Crystallography Open Database"}, "values": {"host_band_gap_eV": 2.33, "stable_charges": null, "transition_levels": [{"charges": "+1/0", "above_valence_band_eV": 0.16, "below_conduction_band_eV": 2.17}, {"charges": "0/-2", "above_valence_band_eV": null, "below_conduction_band_eV": null}]}, "ground_state": {"method": "r²SCAN+rVV10", "program": "our DFT code", "energy_above_hull_meV_per_atom": 0, "magnetic_order": "none"}, "notes_on_the_results": {"notes": ["From another starting structure this defect rearranged the whole cell, so a lower form exists, its energies are upper limits, and its levels may be wrong.", "Charges from +4 to −2 were calculated, in a supercell of 60 atoms whose images lie 10.3 Å apart. There, at one mean-value k-point, away from Γ, VASP relaxed 15 defect structures with PBEsol, and then, with r²SCAN+rVV10, the best at each charge that the defect held. A relaxation stops, often at its first step in the second functional, once it is predicted to gain under 4 meV more in the first or 8 meV in the second, and that gain is counted. One that runs out of steps may have up to 50 meV left. The size correction (after Kumagai and Oba) uses a static permittivity of 9.2 to 11.9 by axis. Of three sites it is on the one that is lowest at a charge of 0, by 0.46 and 0.63 eV in PBEsol. Its other charges were started only there, and on another site its levels may differ. Of the 36 sites that Se has, only three were calculated.", "The study in r²SCAN has these doubts. At a charge of −2, but for the move of the conduction-band bottom to HSE06's, electrons are bound hardly more deeply than in the perfect crystal, if at all, and may lie on the host. So that charge isn't counted. Whether a charge more negative than 0 is stable isn't known, since that turns on an energy that this method can't give. The hybrid ran only on its structures, so a level beside a charge of −2 isn't settled here either.", "As the Fermi level rises through the gap, the defect's charge seems to go from +1 to 0, then −2. (+1/0) lies 0.16 eV above the valence-band top and 2.17 eV below the conduction-band bottom. (0/−2) isn't settled, and came out 1.86 eV above the valence-band top and 0.47 eV below the conduction-band bottom. It takes more than one electron at once (negative U), and there the charge −1 lies 0.22 eV higher.", "Counting from the valence-band top, the study from r²SCAN+rVV10's energies, in the same gap, has (+1/0) at 0.23 eV; (0/−2) at 1.77 eV. Not all of that study's levels are settled.", "At a charge of 0, its nearest P (at first 2.13 Å away) moves about 0.1 Å inwards. At a charge of +1, with one unpaired electron and 56% of the atoms' spin on two Se, its nearest P (at first 2.13 Å away) moves about 0.05 Å inwards. At a charge of −2, its nearest P (at first 2.13 Å away) moves about 0.1 Å inwards.", "Much of the conduction-band bottom lies on Th, whose 5f levels r²SCAN+rVV10 misplaces, so the defect's levels are less sure than usual.", "In the study in r²SCAN, the last hole at a charge of +1 is bound hardly more deeply, if at all, than one that traps itself in the perfect crystal, which gains perhaps 0.20 eV with its self-interaction avoided. So it may belong or pass to the host, and that charge may not be stable.", "The remark that a lower form exists rests on a run at a charge of −4, beyond the charges that were calculated here. So a further charge may be stable, but that doesn't show a lower form at any of these.", "The remaining notes are on the crystal's structure and ground state.", "The crystal's relaxation began in space group P1 with 60 atoms in the primitive cell, and ended within 0.03 Å of the higher symmetry of space group P-1."]}, "run_times": {"this_property": ["Our DFT code, r²SCAN single point (60 atoms, 9 k-points): 5 s on one H100 GPU.", "Our DFT code, r²SCAN single point (60 atoms, 24 k-points): 73 s on 16 vCPUs (Intel Xeon).", "Our DFT code, r²SCAN single point with band energies, 4 runs (60 atoms): from 32 s (12 k-points, bands at 4 k-points) to 3.4 min (9 k-points, bands at 15 k-points) on 16 vCPUs (AMD EPYC), summing to 7.5 min.", "Our DFT code, HSE06 single point with band energies (60 atoms, 4 k-points, bands at 3 k-points): 37 min on 32 vCPUs (AMD EPYC).", "Our DFT code, r²SCAN DFPT Γ-point phonons, permittivity and Born charges with their ground state (60 atoms, 12 k-points, further k-points of its own for the field's response): 35 s on one H100 GPU.", "pydefect, finite-size charge corrections, 23 runs: 2 to 3 s each on 4 vCPUs, summing to 57 s.", "Its runs, timed or not, include those on the perfect crystal, and the semilocal search for the defect's structures."]}}